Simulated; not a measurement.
{"formula": "Am5Ta2O12", "space_group": "C2/m", "property": "relaxed structure and formation energy", "method": {"name": "r²SCAN", "program": "dft", "known_error": "On compounds of Pa to Cm in our tests, with or without rVV10, it missed over 50 measured formation enthalpies by 0.07 to 0.08 eV per atom and 147 volumes by 2.2% on average."}, "notes": ["DFT took every step of the relaxation. No distortion of lower symmetry was looked for, except any that an order of spins or orbitals brings, so the crystal may be unstable against one.", "The values with spin–orbit coupling rest on a further run, with no atom moved and the spins started along c. All the others leave it out. With Pa to Cm we haven't tested the coupling's effect on the formation energy against measurement, and it can differ much between functionals and between programs.", "The hull is built from a list of measured and predicted phases of these elements, in the same method. Most of those were relaxed by a learned potential and then loosely by DFT, which in a few left the potential's cell as it was.", "In our tests the cohesive energies of 22 transition metals missed by 0.4 eV per atom on average, and a compound carries its elements' errors in proportion.", "In our tests the cohesive energies of Th to Cm missed by up to 1 eV per atom.", "The density takes Am's mass number as 243.", "The states at the Fermi level are averaged over about 0.1 eV.", "A label such as Am1 counts that element's sites, in the structure's order.", "The formation energy is relative to distorted double hcp Am (antiferromagnetic in r²SCAN, unlike the real metal), bcc Ta and O₂ molecules.", "Our list of phases has no other structure of this formula, so none was compared.", "Nearly all the compounds of Am from which the hull is built are copies of like elements' compounds, so a missing competing phase is likelier than usual.", "A partly filled 5f shell has several states in r²SCAN, and a calculation can end in one that is up to 0.1 eV per atom above the lowest, with another gap and another ranking of the magnetic orders. In our tests against measurement, r²SCAN bound trivalent americium too weakly, by about 0.8 eV for each Am atom, and tetravalent by 0.4. So it can make americium divalent where it really isn't.", "The moments on americium are the spins alone, without the orbital moment. In trivalent americium, the usual kind, the orbital moment cancels the spin, so americium may really have no moment.", "Americium has no stable isotope, so this crystal is radioactive.", "r²SCAN puts the filled 5f levels of americium too high and the empty ones too low, which can close a gap, and then makes its magnetic order unreliable.", "Without a U, r²SCAN can turn an insulating oxide or halide with moments into a metal.", "r²SCAN can give a metal moments that are too large, or that the real one lacks, and can choose the wrong order."], "caution": "Some of these results are doubtful; see the notes after them.", "values": {"formation_energy_eV_per_atom": -3.216, "energy_above_hull_meV_per_atom": 44, "cohesive_energy_eV_per_atom": 6.45, "band_gap_eV": 0.0, "states_at_fermi_level_per_eV_per_atom": 0.38, "unenhanced_sommerfeld_coefficient_mJ_per_K2_per_mol_of_atoms": 0.9, "density_g_per_cm3": 10.42, "volume_Å3_per_atom": 14.84, "magnetic_order": "ferromagnetic", "kind_of_order_is_decided_in_this_method": true, "net_moment_μB_per_formula_unit": 31.0, "formation_energy_with_spin_orbit_eV_per_atom": -3.245, "band_gap_with_spin_orbit_eV": 0.0, "states_at_fermi_level_with_spin_orbit_per_eV_per_atom": 0.55, "dimensions_of_bonding": 3, "is_polar": false, "nearest_neighbours_Å": {"Ta–O": 1.95, "Am–O": 2.35}, "neighbours": {"Am1": "6 O (4 at 2.40 and 2 at 2.47 Å) [AmO₆ octahedron, angles 77 to 103°]", "Am2 and Am3": "7 O at 2.35 to 2.54 Å", "Ta": "6 O (2 at 1.95, 2 at 1.99 and 2 at 2.05 Å) [TaO₆ octahedron, angles 82 to 97°]", "O1": "2 Ta at 1.99 Å (97° apart) and 1 Am at 2.47 Å", "O2": "2 Ta at 2.05 Å (98° apart) and 2 Am at 2.48 and 2.54 Å", "O3": "4 Am (1 at 2.35, 2 at 2.40 and 1 at 2.42 Å)", "O4": "1 Ta at 1.95 Å and 3 Am (1 at 2.43, 1 at 2.50 and 1 at 2.51 Å)"}, "shortest_distances_of_other_pairs_Å": {"Ta–Ta": 2.97, "Am–Ta": 3.49, "Am–Am": 3.55}, "lowest_mixture_of_other_formulas": [{"formula": "Am3TaO7", "space_group": "Cmcm", "share_of_atoms": 0.91, "formation_energy_eV_per_atom": -3.294, "structure_is_by_analogy": true}, {"formula": "Am2Ta2O7", "space_group": "Cmcm", "share_of_atoms": 0.083, "formation_energy_eV_per_atom": -3.175, "structure_is_by_analogy": true}, {"formula": "Ta", "space_group": "P-42_1m", "share_of_atoms": 0.007, "formation_energy_eV_per_atom": -0.01, "lies_below_the_elements_reference": true, "structure_is_from": "the Materials Project"}], "energy_above_that_mixture_meV_per_atom": 44}, "structure": {"cell": {"a": 12.859, "b": 6.065, "c": 7.574, "beta": 107.38}, "sites": [["Am", "2a", 0, 0, 0], ["Am", "4i", 0.3002, 0, 0.1365], ["Am", "4i", 0.3063, 0, 0.6703], ["Ta", "4h", 0, 0.245, 0.5], ["O", "4i", 0.0006, 0, 0.6748], ["O", "4i", 0.5001, 0, 0.6767], ["O", "8j", 0.1529, 0.2478, 0.0746], ["O", "8j", 0.1588, 0.2653, 0.5796]], "relaxed_in": "r²SCAN", "before_relaxation": {"source": "a guess, made by putting other elements into another crystal's structure, with its cell estimated from like compounds, by learned potentials and a fit to DFT's volumes", "space_group": "C2/m", "cell": {"a": 12.704, "b": 5.989, "c": 7.623, "beta": 107.46}, "sites": [["Am", "2a", 0, 0, 0], ["Am", "4i", 0.3032, 0, 0.1382], ["Am", "4i", 0.3077, 0, 0.6718], ["Ta", "4h", 0, 0.2404, 0.5], ["O", "4i", 0.0002, 0, 0.6895], ["O", "4i", 0.4989, 0, 0.687], ["O", "8j", 0.1549, 0.2502, 0.076], ["O", "8j", 0.1623, 0.2638, 0.5819]]}}, "notes_on_the_results": {"notes": ["Through its 6 O, Am1 shares edges with 2 Am, and corners with 8 Am (Am–O–Am 124 to 126°) and 4 Ta. Through its 7 O, Am2 shares edges with 7 Am and 2 Ta, and corners with 3 Am. Through its 7 O, Am3 shares edges with 6 Am and 2 Ta, and corners with 3 Am and 2 Ta. Through its 6 O, Ta shares edges with 4 Am and 2 Ta, and corners with 4 Am.", "The relaxed crystal is itself among the listed phases, one built by analogy with a form of Sm₅Ta₂O₁₂.", "Spin–orbit coupling's change in the states at the Fermi level is so large that it may come from a sharp peak in the density of states, and is then unreliable."]}, "run_times": {"relaxation_and_ground_state": ["r²SCAN single point (19 atoms, 36 k-points, spin-polarised): 1.9 min on 4 vCPUs (Intel Xeon).", "r²SCAN single point, 21 runs (spin-polarised): from 19 s (19 atoms, 72 k-points, light settings) to 29 min (76 atoms, 96 k-points) on 16 vCPUs (Intel Xeon), summing to 58 min.", "r²SCAN relaxation, 3 runs (spin-polarised): from 8.7 min (19 atoms, 135 k-points, 9 steps) to 43 min (76 atoms, 45 k-points, 9 steps) on 16 vCPUs (Intel Xeon), summing to 62 min.", "r²SCAN single point with band energies, 2 runs (19 atoms, 384 k-points, spin-polarised): 3.3 min (bands at 5 k-points) and 3.8 min (bands at 238 k-points) on 16 vCPUs (Intel Xeon).", "r²SCAN single point with density of states (19 atoms, 75 k-points, 600-point k-mesh for the density of states, spin-polarised): 86 s on 16 vCPUs (Intel Xeon).", "r²SCAN+SOC single point with density of states (19 atoms, 75 k-points, 600-point k-mesh for the density of states): 23 min on 16 vCPUs (Intel Xeon).", "Together these used 41 vCPU-hours."]}}